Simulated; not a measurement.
{"formula": "BaSr2Ni", "space_group": "Pnna", "property": "relaxed structure and formation energy", "method": {"name": "r²SCAN", "program": "dft", "known_error": "On alloys and other crystals with few anions or none in our tests, it missed measured formation enthalpies by 0.05 eV per atom and volumes by 1.5% on average. Its competing phases and elements may have used any of our builds. Put on one zero, their energies agreed within 0.13 meV per atom in nine of ten, but about one magnetic run in fifty ended in another state."}, "notes": ["A learned potential took the relaxation's first steps, and DFT finished it. No distortion of lower symmetry was looked for, except any that an order of spins or orbitals brings, so the crystal may be unstable against one.", "The hull is built from a list of measured and predicted phases of these elements, in the same method. Most of those were relaxed by a learned potential and then loosely by DFT, which in a few left the potential's cell as it was.", "In our tests the cohesive energies of 22 transition metals missed by 0.4 eV per atom on average, and a compound carries its elements' errors in proportion.", "The states at the Fermi level are averaged over about 0.1 eV.", "Our list of phases has no other structure of this formula, so none was compared."], "values": {"formation_energy_eV_per_atom": 0.051, "energy_above_hull_meV_per_atom": 79, "cohesive_energy_eV_per_atom": 2.52, "band_gap_eV": 0.0, "states_at_fermi_level_per_eV_per_atom": 0.44, "unenhanced_sommerfeld_coefficient_mJ_per_K2_per_mol_of_atoms": 1.03, "density_g_per_cm3": 3.49, "volume_Å3_per_atom": 44.17, "magnetic_order": "none", "dimensions_of_bonding": 3, "is_polar": false, "nearest_neighbours_Å": {"Sr–Ni": 2.98, "Ba–Ni": 3.01}, "neighbours": {"Ba": "2 Ni at 3.01 Å (133° apart)", "Sr": "2 Ni at 2.98 and 3.00 Å (96° apart)", "Ni": "4 Sr (2 at 2.98 and 2 at 3.00 Å) and 2 Ba at 3.01 Å"}, "lowest_mixture_of_other_formulas": [{"formula": "Sr2Ni3", "space_group": "P-3m1", "share_of_atoms": 0.417, "formation_energy_eV_per_atom": -0.048, "structure_is_from": "OQMD"}, {"formula": "BaSr17", "space_group": "C2/m", "share_of_atoms": 0.315, "formation_energy_eV_per_atom": -0.006, "structure_is_by_analogy": true}, {"formula": "Ba13Sr2", "space_group": "P-1", "share_of_atoms": 0.268, "formation_energy_eV_per_atom": -0.022, "structure_is_from": "Alexandria"}], "energy_above_that_mixture_meV_per_atom": 79}, "structure": {"cell": {"a": 7.54, "b": 7.19, "c": 13.037}, "sites": [["Ba", "4d", 0.0911, 0.25, 0.25], ["Sr", "8e", 0.0784, 0.2302, 0.5746], ["Ni", "4c", 0.25, 0, 0.4105]], "relaxed_in": "r²SCAN", "before_relaxation": {"source": "a calculated one from the Alexandria database", "space_group": "Pnna", "cell": {"a": 7.517, "b": 7.155, "c": 13.077}, "sites": [["Ba", "4d", 0.084, 0.25, 0.25], ["Sr", "8e", 0.0772, 0.2333, 0.5754], ["Ni", "4c", 0.25, 0, 0.4134]]}}, "notes_on_the_results": {"notes": ["The formation energy is relative to bcc Ba, fcc Sr (ferromagnetic in r²SCAN, unlike the real metal; the moments lower that metal by about 8 meV per Sr atom) and ferromagnetic fcc Ni.", "No lower state came from starting with parallel spins."]}, "run_times": {"relaxation_and_ground_state": ["The learned potential PET-OMat, first guess at the structure, which DFT may not use (16 atoms): 11 s on 4 vCPUs (AMD EPYC).", "r²SCAN single point, 2 runs (16 atoms): 24 s (48 k-points, light settings) and 52 s (18 k-points, spin-polarised) on 4 vCPUs (Intel Xeon).", "r²SCAN single point, 2 runs (16 atoms, 48 k-points, spin-polarised, light settings): 14 to 21 s each on 16 vCPUs (AMD EPYC).", "r²SCAN relaxation, 2 runs (16 atoms): 18 s (144 k-points, 2 steps) and 19 s (72 k-points, 5 steps) on 16 vCPUs (AMD EPYC).", "r²SCAN single point with band energies (16 atoms, 64 k-points, bands at 85 k-points): 38 s on 16 vCPUs (Intel Xeon).", "Together these used 35 vCPU-minutes."]}}